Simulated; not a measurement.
{"formula": "ZrFe2", "space_group": "Fd-3m", "property": "relaxed structure and ground state", "method": {"name": "r²SCANh", "program": "dft", "in_general": "The crystal is relaxed with density functional theory in a plane-wave PAW code, using r²SCANh, a hybrid of r²SCAN with a tenth of exact exchange, with spin. DFT starts from a learned potential's guess (PET-MAD or PET-OMat) where that lies near the starting structure, and from the starting structure too where the guess goes far. A few collinear magnetic orders are tried wherever a moment survives, and the relaxation keeps the starting symmetry unless such an order lowers it. All this is at 0 K, for perfectly ordered crystals, without zero-point energy, spin–orbit coupling, a Hubbard U or long-range dispersion forces. Here r²SCAN relaxes each crystal first and searches its magnetic orders. r²SCANh then relaxes it again on a coarser k-mesh, and its energy is corrected to the usual mesh by the change that r²SCAN shows between the two. That leaves an error of about 2 meV per atom in an insulator, and up to 20 in a metal. Where both functionals give a crystal no moments and a gap of over 0.15 eV, and r²SCAN shows that the coarser mesh displaces its structure, that is corrected in the same way.", "caveats": ["In a magnetic alloy or element, r²SCANh has several states of the d orbitals, and one of lower symmetry may lie below this one. In our tests in HSE06 one did in four of eight such metals, by 0.04 to 0.21 eV per atom. Opposed spins can themselves lower the symmetry and reach such a state, so the difference between the two orders may be off by as much."]}, "notes": ["In a magnetic alloy or element, r²SCANh has several states of the d orbitals, and one of lower symmetry may lie below this one. In our tests in HSE06 one did in four of eight such metals, by 0.04 to 0.21 eV per atom. Opposed spins can themselves lower the symmetry and reach such a state, so the difference between the two orders may be off by as much.", "r²SCANh began from r²SCAN's result, and ran on a coarser k-mesh. Its energy is corrected to the usual mesh by the change that r²SCAN shows between the two, which in a metal leaves it uncertain by 5 to 20 meV per atom."], "values": {"volume_Å3_per_atom": 15.43, "density_g_per_cm3": 7.28, "formation_energy_eV_per_atom": -0.153, "band_gap_eV": 0.0, "magnetic_order": "ferrimagnetic", "net_spin_moment_μB_per_formula_unit": 3.89, "largest_atomic_spin_moment_μB": 2.89}, "structure": {"origin_choice": 2, "cell": {"a": 7.181}, "sites": [["Zr", "8a", 0.125, 0.125, 0.125], ["Fe", "16d", 0.5, 0.5, 0.5]], "relaxed_in": "r²SCANh", "starting_structure": "a measured one from the Crystallography Open Database", "before_relaxation": {"space_group": "Fd-3m", "origin_choice": 2, "cell": {"a": 7.087}, "sites": [["Zr", "8a", 0.125, 0.125, 0.125], ["Fe", "16d", 0.5, 0.5, 0.5]]}}, "measured": ["Measured at an unlisted temperature: a = 7.087 Å (Brückner et al., Physica Status Solidi 23, 475, 1967; COD 1523305). The relaxed volume is 4.0% larger."], "notes_on_the_results": {"notes": ["Relaxed ZrFe₂: space group Fd-3m, 6 atoms in the primitive cell, 15.43 Å³ per atom, 7.28 g/cm³", "Neighbours: Zr has 12 Fe at 2.98 Å and 4 Zr at 3.11 Å. Fe has 6 Fe at 2.54 Å and 6 Zr at 2.98 Å [icosahedron].", "Formation energy: −0.153 eV per atom, from ω-Zr (space group P6/mmm; r²SCANh puts this form 13 meV per atom lower than hcp Zr) and ferromagnetic bcc Fe (space group Im-3m).", "Magnetism: ferrimagnetic, with a net moment of 3.89 μB per formula unit (μ₀M = 0.978 T). The moments within atomic spheres, whose radii are about 0.4 of each atom's shortest bond and so grow with it, are Zr −0.90, Fe 2.89 μB. r²SCAN searched the magnetic orders from seven collinear starts, and its best with opposed spins was then relaxed in r²SCANh too. In r²SCANh that lies 167 meV per Fe above parallel spins, give or take 30 on these k-meshes. In r²SCAN itself, the best order with opposed spins lies 151 meV per Fe above parallel spins.", "r²SCAN had relaxed the crystal to 14.92 Å³ per atom.", "Band gap (r²SCANh): none, so it is a metal."]}, "run_times": {"this_calculation": ["r²SCAN single point, 2 runs (6 atoms, spin-polarised): 13 s (5×5×5 k-mesh) and 16 s (7×7×7 k-mesh, light settings) on 4 vCPUs (AMD EPYC).", "r²SCAN relaxation (6 atoms, 432 k-points, spin-polarised, 5 steps): 20 s on 4 vCPUs (AMD EPYC).", "r²SCAN relaxation, 3 runs (12 atoms, spin-polarised): from 12 s (256 k-points, 5 steps) to 37 s (216 k-points, 7 steps) on 16 vCPUs, summing to 62 s.", "r²SCAN single point, 12 runs: from 8 s (6 atoms, 7×7×7 k-mesh, light settings) to 52 s (12 atoms, 216 k-points, spin-polarised, light settings) on 4 vCPUs (AMD EPYC), summing to 4.2 min.", "r²SCAN single point, 2 runs (12 atoms, 500 k-points, spin-polarised): 15 to 17 s each on 16 vCPUs.", "r²SCANh single point, 4 runs (spin-polarised): from 25 s (6 atoms, 128 k-points) to 3.1 min (12 atoms, 64 k-points) on 16 vCPUs (AMD EPYC), summing to 6.4 min.", "r²SCANh relaxation (6 atoms, 128 k-points, spin-polarised, 4 steps): 79 s on 16 vCPUs (AMD EPYC).", "r²SCANh relaxation (12 atoms, 64 k-points, spin-polarised, 9 steps): 2.6 min on 16 vCPUs (AMD EPYC).", "Together these used 3.5 vCPU-hours."]}}